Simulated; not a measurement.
{"material": "amorphous SiO₂/largely crystalline HfO₂ with an oxide layer of 75% Ge and 25% Pa", "family": "dipole layers between amorphous silica and largely crystalline hafnia", "design": {"dopant": "Pa", "codopant": "Ge", "share": 75}, "added_cations_1e14_per_cm2": {"Ge": 5.44, "Pa": 1.81}, "method": "Learned potentials made this structure. NEP89 quenched the two films, and PET-MAD relaxed them, and then, with every mass set to 25 u, melted the middle of the stack at 5000 K, held it at 3200 K for 4.5 ps, cooled it to 1400 K in 9 ps and then to 100 K, and relaxed it. r²SCAN at 500 eV (PAW, Γ point, dipole correction) then relaxed it for up to 12 steps, towards 0.12 eV/Å. Atoms tagged 0 stayed where the potentials put them, and those tagged 2 moved as one body. The undoped stacks' and crystalline oxides' values were calculated beforehand in the DFT code, with the same PAW files. A threshold shift is the vacuum step of a blank, which is the same stack with a layer of HfO₂, less this stack's.", "check_against_measurements": "This method missed its check: for six elements, differences between mean shifts were 0.32 V off, where 0.25 was allowed and predicting no change gives 0.44. That supports a large change's direction, and not its size. The other quantities are unchecked. No measured shift was compared for Ge. No measured shift was compared for Pa.", "limits": "There is no silicon channel, gate metal or fixed charge, and the layer was put at the interface by hand. The potentials have no explicit long-range electrostatics. PET-MAD's energies favour large dipoles more than r²SCAN's do, so it probably exaggerates differences between layers. The slab's free faces can set its gap. The melt's height is fixed by an assumed volume for each oxide, which the added thickness mostly repeats.", "note": "This is one small glass. Its step scatters from glass to glass by 0.6 to 1.2 V, depending on the layer, so only the mean of many is a prediction. A state's shares are as the DFT code divides it among the atoms, and another division would give other shares.", "zero_of_the_shifts": "The blank only adds HfO₂ to HfO₂, which should shift nothing, yet its vacuum step lies 0.26 ± 0.05 V from that of the stack with no layer, for an unknown cause. So the zero of these shifts is unsure by about that much, and those from the blank were mostly more negative than the measured ones. This layer's mean shift is negative from the blank and positive from the stack with no layer, so the calculation doesn't show which way it moves a threshold.", "threshold_shift_of_all_cells_V": {"mean": -0.126, "standard_error": 0.066, "cells": 125, "mean_from_the_stack_with_no_layer": 0.135}, "r2SCAN": {"vacuum_step_hafnia_less_silica_eV": -1.282, "slab_gap_eV": 3.632, "highest_filled_state_shares": {"O": 0.77, "Si": 0.0, "Hf": 0.02, "Pa": 0.21, "Ge": 0.0}, "lowest_empty_state_shares": {"O": 0.1, "Si": 0.0, "Hf": 0.01, "Pa": 0.89, "Ge": 0.01}, "threshold_shift_V": -0.358, "largest_force_left_eV_per_angstrom": 0.083, "dopants": {"Ge": {"effective_coordination_number": 4.29, "oxygen_bond_angstrom": 1.779, "share_of_its_oxygens_on_Si": 0.32, "share_of_its_oxygens_on_Hf": 0.6}, "Pa": {"effective_coordination_number": 4.15, "oxygen_bond_angstrom": 2.062, "share_of_its_oxygens_on_Si": 0.0, "share_of_its_oxygens_on_Hf": 0.7}}, "Si_O_Si_bridges": 43, "oxygens_on_one_Si": 10, "O_O_bonds": 0}, "HSE06_on_that_structure": {"vacuum_step_hafnia_less_silica_eV": -1.373, "slab_gap_eV": 5.13}, "structure_from_the_learned_potentials": {"cell_angstrom": [10.5, 10.5, 29.0], "elements": "O O Si O Si O Si O O O O Si O Si O O Si O O O O O O Si O O O O Si O O O Si Si Si O O Si O O Si O Si O O Si Si O O Si O Si Si O Si Si O O O O O O O O O O O Si O O Si Si O O Hf Hf O O O Hf Hf O O O O Hf Hf O Hf O Hf Hf O O O O O O O Hf Hf O O O O O O O O O Hf Hf O O O Hf Hf O O Hf O Hf O O O O Hf O Hf Hf O Hf Hf O O O O O Hf O Hf O O O O Pa O O O Pa O O Ge Ge O O O O O O O Ge O Ge Ge Ge O O O", "tags": "0000110011101101010100000011000010000101101100111010111101000110010010101112212211121221222121112122111121111221121212222122211122211222121212211111111111111111111111111", "positions_angstrom": [[2.664, 7.051, 7.37], [5.564, 3.476, 7.842], [6.219, 0.589, 6.872], [2.446, 10.055, 8.782], [0.829, 3.834, 11.274], [7.256, 9.947, 9.843], [6.163, 3.412, 6.341], [1.375, 8.033, 5.337], [4.944, 5.753, 11.774], [3.423, 8.158, 12.213], [8.121, 7.35, 14.158], [8.824, 4.387, 7.159], [2.82, 2.262, 14.667], [8.274, 2.892, 11.476], [7.292, 1.156, 7.984], [1.152, 5.435, 10.938], [5.41, 6.345, 5.848], [3.979, 7.112, 9.756], [6.736, 7.254, 5.538], [9.835, 10.422, 9.351], [0.376, 8.959, 7.589], [8.032, 5.595, 7.839], [9.531, 3.603, 8.399], [0.558, 3.048, 8.421], [3.46, 4.846, 8.42], [6.916, 9.828, 6.137], [0.248, 1.802, 18.53], [5.734, 8.376, 11.398], [0.179, 8.973, 5.99], [4.008, 6.889, 5.154], [3.392, 2.081, 8.442], [5.607, 4.732, 5.524], [3.156, 2.294, 13.046], [7.649, 8.38, 6.329], [3.836, 6.4, 8.297], [9.908, 4.815, 6.019], [5.872, 1.86, 5.875], [7.23, 8.728, 10.907], [5.21, 6.528, 7.446], [0.871, 8.303, 10.207], [10.08, 5.406, 16.546], [7.77, 8.082, 7.94], [4.52, 7.293, 11.296], [9.851, 6.527, 9.311], [9.162, 8.438, 5.692], [3.307, 0.58, 7.819], [8.327, 6.851, 8.844], [7.748, 0.11, 14.541], [9.713, 5.386, 14.96], [0.934, 4.253, 5.913], [1.861, 3.105, 12.353], [4.21, 3.451, 8.705], [8.249, 0.594, 9.258], [4.461, 3.264, 12.774], [0.777, 9.509, 9.045], [5.281, 4.126, 11.621], [0.987, 2.714, 5.292], [4.658, 3.52, 10.259], [1.383, 4.032, 7.442], [1.86, 5.415, 5.28], [4.829, 0.07, 7.568], [1.112, 2.985, 9.913], [8.312, 1.939, 10.164], [2.594, 0.757, 6.364], [7.766, 3.491, 6.36], [1.068, 6.159, 16.586], [0.278, 0.039, 5.484], [2.464, 6.873, 5.75], [6.921, 3.847, 11.585], [0.528, 1.597, 7.673], [0.22, 6.809, 10.671], [1.073, 1.298, 6.143], [10.345, 0.056, 13.328], [7.899, 1.358, 18.023], [8.702, 5.316, 19.598], [2.48, 8.769, 23.426], [1.009, 8.772, 22.032], [2.38, 3.229, 19.624], [8.98, 8.78, 21.825], [2.482, 1.767, 23.425], [8.701, 8.748, 19.748], [7.659, 10.474, 20.091], [4.713, 8.662, 18.222], [1.334, 0.02, 23.846], [4.826, 3.72, 20.17], [2.481, 5.265, 23.423], [10.398, 3.518, 22.31], [10.114, 3.655, 20.065], [7.734, 5.271, 23.41], [3.779, 7.018, 23.796], [5.144, 7.02, 22.32], [1.0, 10.43, 18.418], [3.778, 0.018, 23.801], [4.82, 7.005, 20.19], [2.188, 8.73, 17.891], [1.363, 5.217, 18.872], [8.981, 1.77, 21.828], [2.374, 0.039, 19.912], [1.012, 5.268, 22.027], [5.142, 0.019, 22.322], [3.201, 5.3, 19.804], [3.421, 7.113, 15.508], [4.935, 0.03, 20.091], [10.066, 6.957, 20.148], [3.726, 8.773, 21.84], [9.504, 9.04, 15.87], [5.904, 7.405, 16.39], [2.26, 7.168, 19.963], [7.653, 3.369, 19.959], [6.256, 8.771, 22.026], [5.145, 3.518, 22.319], [6.397, 0.144, 18.436], [10.182, 10.49, 20.176], [6.258, 1.768, 22.033], [0.965, 0.557, 16.275], [10.399, 7.02, 22.308], [0.584, 9.543, 14.823], [9.031, 7.023, 23.778], [6.588, 0.017, 23.844], [7.733, 8.771, 23.411], [8.984, 5.272, 21.825], [3.471, 8.773, 19.751], [1.334, 3.52, 23.846], [9.029, 0.022, 23.788], [3.73, 1.766, 21.839], [7.338, 8.743, 18.176], [4.215, 8.803, 16.182], [9.991, 3.984, 17.339], [7.736, 1.768, 23.416], [10.396, 0.022, 22.313], [3.778, 3.515, 23.795], [3.665, 1.675, 19.624], [8.95, 1.659, 19.667], [6.258, 5.271, 22.025], [6.589, 3.523, 23.841], [1.336, 7.017, 23.841], [10.181, 8.882, 18.35], [9.029, 3.521, 23.781], [0.824, 7.19, 18.438], [3.73, 5.266, 21.839], [6.003, 7.007, 18.459], [1.012, 1.771, 22.031], [6.59, 7.021, 23.839], [6.799, 5.035, 18.329], [2.725, 9.649, 14.774], [7.389, 8.827, 15.537], [7.655, 7.284, 10.261], [9.822, 6.799, 12.024], [7.537, 6.946, 19.898], [3.181, 5.18, 16.031], [1.964, 3.354, 16.953], [3.043, 0.989, 17.669], [2.267, 1.755, 16.261], [9.725, 6.795, 13.803], [3.47, 0.717, 12.606], [5.378, 2.086, 18.399], [9.719, 3.697, 11.611], [9.339, 6.313, 17.738], [5.152, 9.116, 14.275], [5.812, 10.175, 16.526], [8.178, 1.861, 12.704], [6.187, 3.529, 19.013], [4.114, 5.676, 18.071], [0.816, 3.513, 18.576], [8.631, 0.23, 13.065], [3.764, 9.551, 13.29], [8.145, 9.322, 12.11], [4.709, 4.212, 15.692], [0.674, 7.681, 14.152]]}, "structure_after_r2SCAN": {"cell_angstrom": [10.5, 10.5, 29.0], "elements": "O O Si O Si O Si O O O O Si O Si O O Si O O O O O O Si O O O O Si O O O Si Si Si O O Si O O Si O Si O O Si Si O O Si O Si Si O Si Si O O O O O O O O O O O Si O O Si Si O O Hf Hf O O O Hf Hf O O O O Hf Hf O Hf O Hf Hf O O O O O O O Hf Hf O O O O O O O O O Hf Hf O O O Hf Hf O O Hf O Hf O O O O Hf O Hf Hf O Hf Hf O O O O O Hf O Hf O O O O Pa O O O Pa O O Ge Ge O O O O O O O Ge O Ge Ge Ge O O O", "tags": "0000110011101101010100000011000010000101101100111010111101000110010010101112212211121221222121112122111121111221121212222122211122211222121212211111111111111111111111111", "positions_angstrom": [[2.664, 7.051, 7.37], [5.564, 3.476, 7.842], [6.219, 0.589, 6.872], [2.446, 10.055, 8.782], [0.85, 3.895, 11.22], [7.248, 9.959, 9.788], [6.163, 3.412, 6.341], [1.375, 8.033, 5.337], [4.957, 5.818, 11.745], [3.411, 8.226, 12.122], [8.059, 7.445, 14.045], [8.824, 4.387, 7.159], [2.89, 2.41, 14.557], [8.29, 2.976, 11.4], [7.292, 1.156, 7.984], [1.187, 5.482, 10.869], [5.41, 6.345, 5.848], [3.989, 7.142, 9.727], [6.736, 7.254, 5.538], [9.841, 10.436, 9.334], [0.376, 8.959, 7.589], [8.032, 5.595, 7.839], [9.531, 3.603, 8.399], [0.558, 3.048, 8.421], [3.46, 4.846, 8.42], [6.916, 9.828, 6.137], [0.305, 1.957, 18.324], [5.754, 8.419, 11.355], [0.179, 8.973, 5.99], [4.008, 6.889, 5.154], [3.392, 2.081, 8.442], [5.607, 4.732, 5.524], [3.205, 2.388, 12.948], [7.649, 8.38, 6.329], [3.836, 6.4, 8.297], [9.908, 4.815, 6.019], [5.872, 1.86, 5.875], [7.254, 8.746, 10.857], [5.21, 6.528, 7.446], [0.877, 8.332, 10.192], [10.104, 5.553, 16.375], [7.77, 8.082, 7.94], [4.529, 7.355, 11.253], [9.878, 6.557, 9.245], [9.162, 8.438, 5.692], [3.307, 0.58, 7.819], [8.34, 6.855, 8.827], [7.512, 0.152, 14.29], [9.697, 5.462, 14.804], [0.934, 4.253, 5.913], [1.906, 3.203, 12.286], [4.21, 3.451, 8.705], [8.263, 0.604, 9.24], [4.516, 3.364, 12.744], [0.781, 9.528, 9.034], [5.317, 4.203, 11.565], [0.987, 2.714, 5.292], [4.657, 3.538, 10.252], [1.383, 4.032, 7.442], [1.86, 5.415, 5.28], [4.829, 0.07, 7.568], [1.131, 2.992, 9.899], [8.34, 1.953, 10.139], [2.594, 0.757, 6.364], [7.766, 3.491, 6.36], [1.113, 6.222, 16.392], [0.278, 0.039, 5.484], [2.464, 6.873, 5.75], [6.952, 3.956, 11.465], [0.528, 1.597, 7.673], [0.236, 6.838, 10.61], [1.073, 1.298, 6.143], [10.274, 0.247, 13.21], [7.96, 1.465, 17.794], [8.822, 5.433, 19.308], [2.553, 8.911, 23.19], [1.082, 8.914, 21.797], [2.465, 3.384, 19.396], [9.053, 8.922, 21.589], [2.555, 1.91, 23.19], [8.792, 8.855, 19.487], [7.726, 10.574, 19.854], [4.798, 8.798, 18.076], [1.407, 0.163, 23.611], [4.912, 3.873, 19.921], [2.554, 5.408, 23.188], [10.47, 3.661, 22.074], [10.195, 3.775, 19.894], [7.807, 5.413, 23.174], [3.852, 7.16, 23.56], [5.217, 7.162, 22.084], [1.069, 10.593, 18.213], [3.85, 0.161, 23.565], [4.884, 7.117, 19.976], [2.301, 8.905, 17.562], [1.399, 5.373, 18.721], [9.054, 1.912, 21.592], [2.447, 0.18, 19.696], [1.085, 5.41, 21.791], [5.214, 0.162, 22.087], [3.254, 5.454, 19.6], [3.376, 7.179, 15.37], [5.005, 0.18, 19.875], [10.147, 7.101, 19.893], [3.799, 8.916, 21.604], [9.398, 9.288, 15.671], [5.838, 7.49, 16.215], [2.331, 7.344, 19.696], [7.724, 3.503, 19.686], [6.329, 8.913, 21.791], [5.218, 3.661, 22.084], [6.447, 0.262, 18.225], [10.249, 10.625, 19.939], [6.331, 1.91, 21.798], [0.968, 0.724, 16.094], [10.472, 7.162, 22.073], [0.51, 9.708, 14.675], [9.104, 7.165, 23.542], [6.661, 0.16, 23.609], [7.806, 8.913, 23.176], [9.057, 5.414, 21.589], [3.538, 8.932, 19.562], [1.407, 3.662, 23.611], [9.102, 0.165, 23.552], [3.803, 1.909, 21.604], [7.414, 8.863, 17.89], [4.125, 8.907, 16.08], [9.913, 4.228, 17.343], [7.808, 1.911, 23.18], [10.469, 0.165, 22.077], [3.851, 3.657, 23.56], [3.744, 1.832, 19.409], [9.0, 1.79, 19.432], [6.331, 5.413, 21.79], [6.662, 3.665, 23.605], [1.409, 7.159, 23.605], [10.299, 9.025, 18.112], [9.102, 3.663, 23.545], [0.927, 7.328, 18.158], [3.803, 5.408, 21.604], [6.064, 7.128, 18.256], [1.085, 1.913, 21.795], [6.663, 7.164, 23.604], [6.864, 5.173, 18.063], [2.661, 9.746, 14.627], [7.317, 8.929, 15.402], [7.664, 7.282, 10.242], [9.792, 6.78, 11.923], [7.629, 7.065, 19.64], [3.438, 5.243, 15.829], [1.886, 3.54, 16.735], [3.06, 1.179, 17.483], [2.247, 1.936, 16.107], [9.656, 6.884, 13.677], [3.489, 0.813, 12.503], [5.454, 2.196, 18.194], [9.738, 3.766, 11.535], [9.378, 6.562, 17.478], [5.086, 9.155, 14.17], [5.761, 10.269, 16.353], [8.136, 1.992, 12.652], [6.256, 3.669, 18.74], [4.141, 5.83, 17.857], [0.878, 3.669, 18.4], [8.555, 0.337, 12.941], [3.73, 9.637, 13.185], [8.228, 9.373, 11.993], [4.864, 4.094, 15.826], [0.552, 7.853, 14.003]]}, "run_times": ["melt and quench of 2 cells with the learned potential PET-MAD, 64 runs (169 atoms): 3,075 to 6,263 s each on 4 vCPUs (AMD EPYC, Intel Xeon).", "r²SCAN relaxation, 128 runs (169 atoms): 196 to 2,552 s each on 16 vCPUs (AMD EPYC, Intel Xeon).", "HSE06 single point, 4 runs (169 atoms): 433 to 587 s each on 16 vCPUs (AMD EPYC)."]}